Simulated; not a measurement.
{"what": "The least recoil energy that knocks Cl off a surface, as in sputtering and in the ion step of plasma atomic layer etching", "surface": "a rearranged form of bare β-Ga₂O₃(010), then modified (O replaced by 2 Cl: 4 in the cell, or 2.9 per nm²)", "kick": "It's given to the Cl atom, along the outward normal.", "series": "Other records change the material, its ending, the modifier, its coverage, the kicked atoms or the angle.", "method": "Born–Oppenheimer molecular dynamics in plane-wave PAW DFT, with r²SCAN in VASP, a cutoff of 400 eV and no dipole correction. It has Γ alone, Gaussian smearing of 0.08 eV, whose free energy it follows, and the PAW files Cl, Ga_d and O.", "search": "The kicked atoms are given one common velocity, and the rest start still, at 0 K. Velocity Verlet moves them on VASP's forces, with no thermostat and a time step that keeps each move under about 0.1 Å. As bonds stretch, the electrons are solved again from spin-polarised starts, and a lower state is taken. A trial near the threshold then goes back to about where that state became the lower. The energy that it still gains is added to the outward motion of the kicked atoms and their ligands. A trial ends once the leading atom has turned back, or has come clear, with whatever it carries, by 2.5 Å more than the covalent radii's sum and at least 4 Å, or by 0.8 Å less once it's over the whole slab and pulled by under 0.2 eV/Å. One that does neither in 1.6 ps or 700 steps, or that nears the slab's next image, counts as not leaving. One that is clear counts as leaving if it has energy to spare. That is its kinetic energy along the normal, less the binding that remains and the numerical drift of the total energy, of which a hot molecule, or one with atoms that weren't kicked, is charged only its rise's share. The binding comes from the slab and the fragment calculated apart, each neutral and as it stands. Kicks are tried until one that takes it off and one that doesn't lie within 6%. That assumes that a stronger kick never does less, which can fail where the atom runs into others or can take them with it. Where that seemed likely, a weaker kick was tried too.", "limits": "This is one site and one direction, and counts only the first flight. What leaves is taken to be neutral, and the electrons stay in their lowest state that was found. Their total spin is free to change, which a real flight may be too quick for, and would then cost more. There are no vibrations, which would spread the threshold, and no spin–orbit coupling, which would lower it for a heavy open-shell atom. It isn't the ion energy at which sputtering begins, since an ion passes on only part of its energy, and that has to be turned outwards.", "check_against_measurements": "Three thresholds in r²SCAN were checked against electron-beam damage. A threshold's largest part is the energy to free an atom, which was checked by 24 elements' cohesive energies, without zero-point or spin–orbit terms. In r²SCAN those are a mean of 0.36 eV (6%) off, and the differences between elements 0.51 eV (25%), of which 94% have the right sign. The three thresholds meet the marks that were set beforehand, and those differences miss theirs, of 20%. Neither check has a surface of this sort, so it's unchecked.", "slab": "Ga₄₈Cl₈O₆₈, over 137 Å². The slab was cut from the bulk crystal, with 6 planes, of which the lowest 2 are held. Its back is bare and relaxed. All that, and any count in its name, describes the surface as it was first made. A further search with nothing added, on learned potentials and then in DFT, found a rearranged form, which is the start here. Its energy against the first, in eV a cell, is -1.19 in r²SCAN+rVV10, -2.11 in RPBE and -1.30 in rev-vdW-DF2. Back bonds broken: 10 Ga–O. New ones: 14 Ga–O. A real surface needn't have this form. The modified layer is the lowest, in r²SCAN+rVV10 in our DFT code, of those that learned potentials proposed after 10,155 trial structures. A plasma leaves a layer that is less ordered, and often thicker. Its lattice is r²SCAN+rVV10's, from our DFT code. Its free atoms were relaxed in r²SCAN in VASP, to a largest force of 0.03 eV/Å.", "threshold_in_r²SCAN": {"eV": 4.91, "between_eV": [4.778, 5.041], "found": "as the middle of those two kicks, to within 2.7%", "the_Cl_leaves_just_above_it_as": "Cl", "ratio_to_the_frozen_removal_energy": 1.21}, "the_kicked_atoms": {"about": "In r²SCAN, before the kick. Bonds are judged by distance, up to 1.25 times the covalent radii's sum, but none is counted between a compound's cations, and only one for an H on a non-metal. Bader's charges scatter by about 0.1 e between like atoms.", "kicked_mass_Da": 35.5, "depth_of_the_Cl_under_the_highest_atom_Å": 0.0, "bonds_to_the_rest_Å": {"Cl–Ga": [2.09]}, "Bader_charges_e": {"the_kicked_Cl": -0.51, "mean_of_the_atoms_that_hold_it": {"Ga": 1.74}}, "the_slab's_gap_on_these_k_points_eV": 2.08}, "frozen_removal_energy": {"about": "The energy to take the kicked atoms far away with every atom frozen, theirs and the slab's, as single points on the r²SCAN structure. The slab and the free atoms are each neutral, and each the lowest that a few starting spins led to. The other methods start from r²SCAN's electronic states, and only rVV10 has long-range dispersion. Nothing relaxes, so it's more than a desorption energy.", "eV": {"r²SCAN": 4.06, "r²SCAN+rVV10": 4.17, "PBEsol": 4.29, "RPBE": 3.72, "HSE06": 4.05}, "the_methods": "agree that it costs energy", "spread_eV": 0.57, "spread_%_of_r²SCAN's": 14.1, "moments_in_r²SCAN_μB": {"free Cl": 1, "the slab that is left": 1.0}}, "trials_in_r²SCAN": [{"kick_eV": 4.778, "outcome": "the Cl turned back", "after_fs": 240, "steps_calculated": 99, "highest_rise_Å": 2.76, "gained_by_changes_of_spin_state_eV": 0.03, "drift_of_the_total_energy_%_of_the_kick": 0.0}, {"kick_eV": 5.041, "outcome": "Cl leaves", "after_fs": 118, "steps_calculated": 51, "highest_rise_Å": 3.02, "kinetic_energy_along_the_normal_eV": 0.3, "binding_that_remains_eV": 0.13, "spare_eV": 0.11, "gained_by_changes_of_spin_state_eV": 0.02, "drift_of_the_total_energy_%_of_the_kick": 1.1}, {"kick_eV": 5.978, "outcome": "Cl leaves", "after_fs": 79, "steps_calculated": 39, "highest_rise_Å": 3.01, "kinetic_energy_along_the_normal_eV": 1.47, "binding_that_remains_eV": 0.11, "spare_eV": 1.31, "gained_by_changes_of_spin_state_eV": 0.01, "drift_of_the_total_energy_%_of_the_kick": 0.9}], "the_slowest_flight_that_left": {"about": "In r²SCAN, after the kick of 5.041 eV. The rise, the kinetic energy and the pull are along the normal, for the centre of mass of the kicked atoms with any ligands that hung on them, less any that have broken away. Their moment is that within the PAW spheres, which hold only part of it.", "columns": ["fs", "rise_Å", "kinetic_energy_eV", "the_cell's_potential_energy_eV", "pull_back_eV_per_Å", "moment_μB"], "rows": [[10.12, 0.51, 4.19, 0.83, 2.56, 0.0], [22.29, 1.04, 2.8, 2.03, 2.53, 0.0], [37.25, 1.55, 1.62, 2.99, 2.06, 0.0], [55.08, 2.01, 0.9, 3.64, 1.18, 0.43], [82.08, 2.51, 0.47, 4.06, 0.54, 0.56], [118.08, 3.02, 0.3, 4.24, 0.19, 0.62]], "hardest_pull_eV_per_Å": 2.67, "at_a_rise_of_Å": 0.78, "as_Cl_comes_clear": {"angle_from_the_normal_deg": 46, "kinetic_energy_of_its_sideways_motion_eV": 0.32, "kinetic_energy_of_the_slab_eV": 0.23, "largest_move_of_an_atom_of_the_slab_Å": 0.32}}, "least_energy_of_a_particle_that_could_give_the_kick": {"about": "By the kinematics of one elastic head-on collision, from the r²SCAN threshold. They hold only for one direct hit from behind the atom, as by an electron that has crossed a thin foil, and aren't thresholds for a plasma's ions.", "an_ion_eV": {"He": 13.5, "Ne": 5.31, "Ar": 4.93, "Kr": 5.88, "Xe": 7.33}, "an_electron_keV": 74.0}, "tests_of_the_method": {"The frozen removal energy in r²SCAN on a shifted 2×2 mesh": {"eV": 4.07, "difference_eV": 0.01, "difference_%": 0.2}}, "structure": {"about": "In Å, with atoms counted from 0.", "cell": [[11.595, 0.0, 0.0], [-2.913, 11.854, 0.0], [0.0, 0.0, 24.6]], "symbols": ["Ga", "Ga", "Ga", "Ga", "Ga", "Ga", "Ga", "Ga", "O", "O", "O", "O", "O", "O", "O", "O", "O", "O", "O", "O", "Ga", "Ga", "Ga", "Ga", "Ga", "Ga", "Ga", "Ga", "O", "O", "O", "O", "O", "O", "O", "O", "O", "O", "O", "O", "Ga", "Ga", "Ga", "Ga", "O", "O", "O", "O", "O", "O", "Ga", "Ga", "Ga", "Ga", "O", "O", "O", "O", "O", "Ga", "Ga", "Ga", "Ga", "O", "O", "O", "Ga", "Ga", "Ga", "Ga", "O", "O", "O", "O", "O", "O", "O", "O", "O", "Ga", "Ga", "Ga", "Ga", "O", "O", "O", "O", "O", "O", "Ga", "Ga", "Ga", "Ga", "O", "O", "O", "O", "O", "Ga", "Ga", "Ga", "Ga", "O", "O", "O", "Ga", "Ga", "Ga", "Ga", "O", "O", "O", "O", "O", "O", "O", "Cl", "Cl", "Cl", "Cl", "Cl", "Cl", "Cl", "Cl"], "positions": [[2.92, 7.38, 2.366], [8.718, 7.38, 2.366], [-0.049, 4.481, 2.366], [5.748, 4.481, 2.366], [1.456, 10.06, 2.404], [7.253, 10.06, 2.404], [1.415, 1.8, 2.404], [7.212, 1.8, 2.404], [-1.263, 7.878, 2.001], [4.535, 7.878, 2.001], [4.134, 3.983, 2.0], [9.931, 3.983, 2.0], [1.372, 8.219, 2.035], [7.17, 8.219, 2.035], [1.499, 3.641, 2.036], [7.296, 3.641, 2.036], [1.456, 0.069, 2.014], [7.253, 0.069, 2.014], [1.416, 11.791, 2.014], [7.213, 11.791, 2.014], [4.34, 0.983, 3.488], [10.137, 0.983, 3.488], [-1.469, 10.877, 3.488], [4.329, 10.877, 3.488], [3.006, 4.064, 3.47], [8.803, 4.064, 3.47], [-0.135, 7.796, 3.471], [5.663, 7.796, 3.471], [0.068, 2.008, 3.723], [5.866, 2.008, 3.723], [2.803, 9.852, 3.722], [8.6, 9.852, 3.722], [2.818, 2.07, 3.684], [8.616, 2.07, 3.684], [0.053, 9.79, 3.684], [5.85, 9.79, 3.684], [0.099, 5.854, 3.574], [5.896, 5.854, 3.574], [2.772, 6.006, 3.574], [8.57, 6.006, 3.574], [2.861, 6.902, 5.224], [-0.015, 4.9, 5.19], [1.544, 9.966, 5.179], [1.323, 1.927, 5.261], [-1.331, 7.772, 5.049], [4.109, 4.125, 5.155], [1.306, 7.963, 5.139], [1.546, 3.893, 5.152], [1.488, 0.002, 5.119], [4.304, 0.026, 5.107], [4.334, 1.086, 6.621], [-1.466, 10.865, 6.672], [2.967, 4.062, 6.766], [-0.152, 7.836, 6.518], [0.09, 1.96, 6.746], [2.767, 2.088, 6.692], [0.111, 9.803, 6.604], [0.07, 5.954, 6.7], [2.857, 5.998, 6.838], [2.955, 7.029, 8.374], [0.057, 4.953, 8.257], [1.518, 9.973, 8.014], [1.267, 1.993, 8.269], [-1.232, 8.023, 8.108], [4.284, 3.961, 8.289], [-1.482, 11.879, 8.212], [3.976, 3.034, 9.91], [0.011, 11.817, 9.319], [4.501, 5.776, 10.946], [-0.054, 8.117, 9.577], [7.358, 3.829, 8.141], [5.846, 6.08, 9.686], [2.878, 6.298, 10.089], [1.439, 8.097, 8.313], [2.795, 9.857, 6.643], [1.425, 11.84, 8.103], [-0.236, 13.599, 9.688], [4.109, 4.108, 11.355], [0.364, 10.031, 9.614], [8.644, 6.906, 5.208], [5.779, 4.882, 5.178], [7.326, 9.955, 5.173], [7.172, 1.912, 5.222], [4.48, 7.751, 5.076], [9.916, 4.146, 5.15], [7.096, 7.951, 5.098], [7.356, 3.897, 5.131], [7.283, -0.021, 5.127], [10.117, 0.023, 5.133], [10.109, 1.008, 6.723], [4.351, 10.841, 6.7], [8.758, 4.054, 6.739], [5.664, 7.79, 6.571], [5.946, 1.93, 6.708], [8.586, 2.072, 6.628], [5.895, 9.771, 6.575], [5.831, 5.897, 6.7], [8.685, 6.002, 6.821], [8.773, 7.107, 8.302], [5.896, 4.895, 8.246], [7.272, 9.944, 7.987], [7.166, 1.87, 8.192], [4.503, 7.991, 8.198], [10.017, 4.107, 8.295], [4.381, 11.747, 8.283], [9.511, 3.214, 9.87], [5.786, 11.708, 9.624], [12.908, 5.952, 11.067], [5.864, 8.01, 9.538], [13.139, 3.884, 8.165], [11.693, 6.125, 9.696], [7.147, 7.959, 8.022], [8.595, 9.853, 6.649], [7.184, 11.785, 8.219], [5.655, 13.613, 9.427], [6.355, 9.794, 9.611], [11.522, 2.193, 10.275], [5.012, 7.761, 11.857], [5.776, 1.764, 10.233], [-2.812, 7.289, 10.494], [0.658, 8.037, 11.799], [5.403, 11.635, 11.762], [12.859, 4.637, 12.695], [8.986, 4.206, 11.669]], "held_atoms": [0, 1, 2, 3, 4, 5, 6, 7, 8, 9, 10, 11, 12, 13, 14, 15, 16, 17, 18, 19, 20, 21, 22, 23, 24, 25, 26, 27, 28, 29, 30, 31, 32, 33, 34, 35, 36, 37, 38, 39], "kicked_atoms": [122], "direction_of_the_kick": [0, 0, 1], "moves_of_over_0.2_Å_by_the_end_of_the_trial_at_5.041_eV": {"Ga 69": [0.09, -0.16, 0.12], "O 72": [-0.04, 0.13, 0.18], "O 77": [-0.31, 0.05, 0.04], "Ga 107": [0.07, -0.1, 0.27], "O 110": [0.09, -0.07, 0.19], "Cl 120": [-0.05, -0.06, 0.23], "Cl 122": [0.13, 1.24, 3.02]}}, "run_times": ["r²SCAN relaxation in VASP (124 atoms): 1,075 s on 32 vCPUs (AMD EPYC).", "single point in VASP (r²SCAN), 6 runs (123 to 124 atoms): 183 to 897 s each on 32 vCPUs (AMD EPYC, Intel Xeon).", "single points of a free atom or molecule in VASP, in several spin states (r²SCAN) (1 atoms): 31 s on 16 vCPUs (AMD EPYC).", "a leg of a r²SCAN trajectory in VASP, 8 runs (124 atoms): 987 to 4,970 s each on 32 vCPUs (AMD EPYC, Intel Xeon).", "single points in VASP (r²SCAN, r²SCAN+rVV10, PBEsol, RPBE), 2 runs (123 to 124 atoms): 277 to 672 s each on 32 vCPUs (AMD EPYC).", "single points of a free atom or molecule in VASP, in several spin states (r²SCAN, r²SCAN+rVV10, PBEsol, RPBE) (1 atoms): 41 s on 16 vCPUs (AMD EPYC).", "r²SCAN single point in VASP, with Bader's charges by critic2 (124 atoms): 200 s on 32 vCPUs (AMD EPYC).", "single points in VASP (r²SCAN, HSE06), 2 runs (123 to 124 atoms): 934 to 1,935 s each on 32 vCPUs (AMD EPYC).", "single points of a free atom or molecule in VASP, in several spin states (r²SCAN, HSE06) (1 atoms): 42 s on 16 vCPUs (Intel Xeon)."]}